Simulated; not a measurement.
{"subject": "A step of wet etching: the Ge–H bond of GeH(GeH₃)₂–H, attacked in water by water, with 2 further water molecules", "context": "The cluster is a free molecule that stands for one site of germanium, with no lattice to hold it. The etchant is met in rinses and every aqueous bath. Clusters and etchants are crossed systematically, so this needn't be a workable etch, and one step's rate isn't a film's etch rate.", "cluster_smiles": "[GeH3][GeH:1]([GeH3])[H:2]", "etchant_smiles": "[OH2:3]", "numbered_atoms": "1 is the centre, 2 leaves it, and 3 or an atom like it attacks. Protons on N, O, S and halogens are free to move, so the names are of the starting forms.", "total_charge": 0, "method": {"search": "A learned potential (OrbMol-v2), with a correction for the solvent that we fitted to DFT, searched at random for the complexes, intermediates and saddles, with protons passing directly or by way of the other molecules. It kept only paths on which the named etchant breaks the named bond, though a water may bind the centre too, and which leave the cluster's other bonds whole. So an attack by another of the molecules, on another bond or on a capping group may be faster. Most of that search ran on a quicker network that we taught to copy the potential, which then refined the lowest. All structures are closed shells, so no path by way of radicals, or of the solid's own electrons and holes, was searched.", "structures_and_vibrations": "B3LYP-D4 in PySCF, in a C-PCM continuum of water with SMD's radii (but at least 2 Å for metals), then converged the lowest candidates, followed each saddle downhill to both its ends by relaxations in short steps, and gave the vibrations, by differences of its forces. Its basis is def2-SVP on H to F, and def2-TZVP on heavier atoms without the main groups' f functions, with diffuse functions on N, chalcogens and halogens. Every structure, vibration and energy here is from DFT or beyond. ", "energies": "Final energies are single points by PySCF, in the def2-TZVPD basis with density fitting, in SMD's continuum of water at 25 °C, with SMD18's radii for Br and I and at least 2 Å for each metal. Elements past Kr have def2's scalar-relativistic core potentials, and there is no other relativity, no spin–orbit coupling and no counterpoise correction. The second continuum is C-PCM, with 1.2 times the van der Waals radii (1.32 Å for H, and at least 2.4 Å for metals) and no surface tensions. The values in a vacuum are on the same structures. There most ions with two or more negative charges don't bind their last electrons, which only the basis holds in. CCSD(T) is a composite estimate of its basis limit in a vacuum, with ωB97M-V's solvation energy added: Hartree–Fock in quadruple zeta, MP2's correlation extrapolated from triple and quadruple zeta (both by PySCF), and Psi4's DLPNO-CCSD(T) less its local MP2 in triple zeta, with its normal cut-offs, but for a tight one on pairs and looser ones on triples. The bases are jun-cc-pV(n+d)Z for H, B to F and Al to Cl, cc-pwCVnZ for the d block, and aug-cc-pwCVnZ less its highest diffuse shell for the heavier p block, with core potentials from Cu on. The d block's outer cores and the heavier p block's d shells are correlated, and other cores are frozen. On 14 small reactions of ours, the local approximation was 0.014 eV (0.6% of their mean size) from canonical CCSD(T) on average, and at most 0.04 eV (3%), and bound every complex a little too weakly.", "charges_and_bond_orders": "Charges, Wiberg's bond orders (both in intrinsic atomic orbitals) and frontier levels are ωB97M-V's in SMD. Atoms are numbered by their lines in that point's own structure, and angles are in degrees.", "free_energies": "A free energy adds to each method's energy the zero-point and thermal terms of a rigid rotor and harmonic oscillator, with Grimme's free-rotor entropy for soft modes, at 1 mol/L. Each state is the lowest arrangement that was found for it, with no symmetry number or entropy of conformers, so values are for one bond. Changes of conformer and of hydrogen bonds, the moves of protons away from an intermediate's centre or within the reactants' and products' complexes, and a metal's uptake of water are all taken to be fast.", "barriers_and_rates": "The barrier is the largest rise in free energy along the path, from the separate reactants, their complex, or any intermediate that is reached before that rise's top. B3LYP-D4, with estimated thermal terms, judges which minima off the path are so reached. But where such a minimum seemed deep enough to raise the barrier, and its way in lay within about 30 kJ/mol of that top, ωB97M-V at 25 °C settles it for all methods. Every method's barrier is along the path that is lowest by ωB97M-V, which needn't be its own lowest. Rates are Eyring's, with no tunnelling or recrossing. The continuum is that of pure water at 25 °C at every temperature, which is a rough stand-in for a hot or concentrated bath, and its own entropy is counted in the energy. Bringing molecules together costs a gas's entropy here, so a barrier from the separate reactants probably grows too fast with temperature, by roughly 15 kJ/mol in 100 K, and these rates give no reliable activation energy."}, "known_errors": "These calculations missed their check against measurements, in every method. On 31 measured rates of molecules in water, ωB97M-V's barriers are 13 kJ/mol (17%) off on average, which is over a hundredfold in rate. It orders 49 of 53 clearly different pairs of molecules' rates rightly, but its differences are about as far off as the measured ones are large. Against 19 etch rates of Si, Ge and their compounds, each taken as one site's barrier, it's 27 kJ/mol (30%) off, and orders only 16 of 21 clear pairs rightly, so it doesn't predict selectivities. Its 22 activation energies are 30 kJ/mol (51%) too low on average. No molecule tested an oxidation, fluoride's attack on Si, or any bond of Si or Ge but Si–O, and nothing tested HfO₂, ZrO₂, a low-k film or any III–V compound but AlN. For bonds of Ge, ωB97M-V rightly makes SiGe slower than Si in TMAH, but with a barrier 40 kJ/mol (46%) too high. That of Ge in H₂O₂ is 57 (83%) too high, which wrongly makes it slower than Si there, though it really etches far faster. In our own tests, three new searches in place of the one, with an earlier and less thorough way of following them up, moved 102 barriers by 4 kJ/mol (6%) on average, 13 of them by over 10, and by at most 26. Converging and vibrating the structures again in a triple-zeta basis on every atom moved 21 smaller cases' barriers by 1.2 kJ/mol (1.4%) on average, and by at most 4. The forces leave out the grid's response. Adding it, on a finer grid, moved 34 structures' free energies by 0.3 kJ/mol on average (0.4% of a typical barrier), and by at most 3.", "separate_reactants": {"about": "The zero of every level is the cluster alone at 1 mol/L, and the etchant together with its waters at 18.4 mol/L, which is pure water's 55.3 shared among such clusters, each in the continuum.", "cluster": {"centre": "Ge2", "centre's_charge": 0.15, "centre's_neighbours": [{"atoms": "Ge2–H7", "group": "H, which leaves", "length_ang": 1.546, "bond_order": 0.97, "charge": -0.08}, {"atoms": "Ge2–Ge1", "group": "GeH₃", "length_ang": 2.437, "bond_order": 0.99, "charge": 0.28, "angle_from_the_leaving_atom": 110}, {"atoms": "Ge2–Ge3", "group": "GeH₃", "length_ang": 2.437, "bond_order": 0.99, "charge": 0.28, "angle_from_the_leaving_atom": 110}, {"atoms": "Ge2–H8", "group": "H", "length_ang": 1.546, "bond_order": 0.97, "charge": -0.08, "angle_from_the_leaving_atom": 107}], "highest_filled_eV": -9.348, "lowest_empty_eV": 1.337}, "etchant_with_its_waters": {"molecules": "3 H₂O", "highest_filled_eV": -11.383}}, "mechanism": "direct: no adduct of the new group was found to lie on the path", "lowest_path_found": [{"point": "the reactants' complex", "molecules": "Ge₃H₈ + 3 H₂O", "free_energy_at_25_C_kJ_per_mol": {"ωB97M-V": 19.4, "PBE0-D3(BJ)": 16.6, "r²SCAN-D4": 19.3, "LC-ωPBE-D3(BJ)": 18.6, "ωB97M-V in C-PCM": 34.9}, "energy_without_thermal_terms_by_ωB97M-V_kJ_per_mol": -22.7, "centre": "Ge2", "centre's_charge": 0.15, "centre's_neighbours": [{"atoms": "Ge2–H4", "group": "H, which leaves", "length_ang": 1.545, "bond_order": 0.96, "charge": -0.08}, {"atoms": "Ge2–Ge1", "group": "GeH₃", "length_ang": 2.436, "bond_order": 0.99, "charge": 0.28, "angle_from_the_leaving_atom": 110}, {"atoms": "Ge2–Ge3", "group": "GeH₃", "length_ang": 2.436, "bond_order": 0.99, "charge": 0.27, "angle_from_the_leaving_atom": 111}, {"atoms": "Ge2–H11", "group": "H", "length_ang": 1.547, "bond_order": 0.97, "charge": -0.07, "angle_from_the_leaving_atom": 107}]}, {"point": "saddle 1", "what": "Between the two ends of its descents, Ge2–O6 forms, Ge2–H4 breaks and H20 moves from O7 to H4.", "unstable_mode_per_cm": "91i", "that_mode_mostly_changes": ["Ge2–O6"], "free_energy_at_25_C_kJ_per_mol": {"ωB97M-V": 214.8, "PBE0-D3(BJ)": 209.8, "r²SCAN-D4": 203.9, "LC-ωPBE-D3(BJ)": 217.1, "ωB97M-V in C-PCM": 262.2}, "energy_without_thermal_terms_by_ωB97M-V_kJ_per_mol": 166.3, "centre": "Ge2", "centre's_charge": 0.25, "centre's_neighbours": [{"atoms": "Ge2–H4", "group": "H, which leaves", "length_ang": 1.633, "bond_order": 0.76, "charge": -0.21}, {"atoms": "Ge2–Ge1", "group": "GeH₃", "length_ang": 2.427, "bond_order": 0.98, "charge": 0.26, "angle_from_the_leaving_atom": 101}, {"atoms": "Ge2–Ge3", "group": "GeH₃", "length_ang": 2.428, "bond_order": 0.98, "charge": 0.26, "angle_from_the_leaving_atom": 100}, {"atoms": "Ge2–O6", "group": "OH", "length_ang": 2.493, "bond_order": 0.16, "charge": -1.15, "hydrogen_bonds_accepted": 0, "angle_from_the_leaving_atom": 176}, {"atoms": "Ge2–H11", "group": "H", "length_ang": 1.54, "bond_order": 0.95, "charge": -0.08, "angle_from_the_leaving_atom": 97}], "other_changing_bonds": [{"atoms": "H4–H20", "length_ang": 1.472, "bond_order": 0.07}]}, {"point": "the products' complex", "molecules": "Ge₃H₈O + H₂ + 2 H₂O", "free_energy_at_25_C_kJ_per_mol": {"ωB97M-V": 26.9, "PBE0-D3(BJ)": 31.3, "r²SCAN-D4": 24.8, "LC-ωPBE-D3(BJ)": 29.7, "ωB97M-V in C-PCM": 42.1}, "energy_without_thermal_terms_by_ωB97M-V_kJ_per_mol": 1.3, "centre": "Ge2", "centre's_charge": 0.55, "centre's_neighbours": [{"atoms": "Ge2–H4", "group": "H₂, which leaves", "length_ang": 3.539, "bond_order": 0, "charge": 0.0}, {"atoms": "Ge2–Ge1", "group": "GeH₃", "length_ang": 2.436, "bond_order": 0.98, "charge": 0.28}, {"atoms": "Ge2–Ge3", "group": "GeH₃", "length_ang": 2.442, "bond_order": 0.96, "charge": 0.27}, {"atoms": "Ge2–O5", "group": "OH", "length_ang": 1.863, "bond_order": 0.69, "charge": -0.8, "hydrogen_bonds_accepted": 2}, {"atoms": "Ge2–H11", "group": "H", "length_ang": 1.546, "bond_order": 0.94, "charge": -0.08}], "imaginary_modes_counted_as_real_per_cm": ["35i"]}], "barrier": {"at_25_C_kJ_per_mol": {"ωB97M-V": 214.8, "PBE0-D3(BJ)": 209.8, "r²SCAN-D4": 203.9, "LC-ωPBE-D3(BJ)": 217.1, "ωB97M-V in C-PCM": 262.2}, "range_over_the_methods_kJ_per_mol": 58.3, "that_range_as_percent_of_ωB97M-V's_barrier": 27, "by_ωB97M-V_it_runs": "from the separate reactants to saddle 1", "its_parts_by_ωB97M-V_kJ_per_mol": {"energy_in_a_vacuum": 308.3, "the_continuum": -142.0, "zero_point_energy": 2.5, "thermal_enthalpy": -3.0, "minus_T_times_entropy": 49.0}, "the_same_rise_by_the_structures'_B3LYP-D4_kJ_per_mol": 217.0}, "rates": [{"celsius": 25, "barrier_by_ωB97M-V_kJ_per_mol": 214.8, "log10_of_the_rate_per_second_in_pure_water": {"ωB97M-V": -24.8, "PBE0-D3(BJ)": -24.0, "r²SCAN-D4": -22.9, "LC-ωPBE-D3(BJ)": -25.2, "ωB97M-V in C-PCM": -33.1}}, {"celsius": 80, "barrier_by_ωB97M-V_kJ_per_mol": 223.9, "log10_of_the_rate_per_second_in_pure_water": {"ωB97M-V": -20.3, "PBE0-D3(BJ)": -19.5, "r²SCAN-D4": -18.6, "LC-ωPBE-D3(BJ)": -20.6, "ωB97M-V in C-PCM": -27.3}}, {"celsius": 160, "barrier_by_ωB97M-V_kJ_per_mol": 237.2, "log10_of_the_rate_per_second_in_pure_water": {"ωB97M-V": -15.7, "PBE0-D3(BJ)": -15.1, "r²SCAN-D4": -14.3, "LC-ωPBE-D3(BJ)": -15.9, "ωB97M-V in C-PCM": -21.4}}], "net_reaction": {"about": "That bond's reaction with the neutral reagent, between separate molecules in the continuum with no explicit water, each at 1 mol/L but for water, which is pure. Against eight measured equilibria, ωB97M-V's net reactions are 28 kJ/mol (109%) too favourable for the four in which HF replaces a borate's OH, and 6 (47%) off on average for the rest.", "smiles": "O + [GeH3][GeH2][GeH3] >> [H][H] + [OH][GeH]([GeH3])[GeH3]", "free_energy_at_25_C_kJ_per_mol": {"ωB97M-V": 6.4, "PBE0-D3(BJ)": 11.6, "r²SCAN-D4": 1.1, "LC-ωPBE-D3(BJ)": 10.6, "CCSD(T)": 9.6, "ωB97M-V in C-PCM": 5.1}, "energy_without_thermal_terms_by_ωB97M-V_kJ_per_mol": 19.8}, "other_saddles_or_held_points": {"about": "These are the structures' own B3LYP-D4 energies, with no thermal terms, above the reactants' complex. None is on the paths above.", "list": [{"between": ["the reactants' complex", "a side reaction's product"], "is_a_saddle": true, "energy_kJ_per_mol": 188.2, "changing_bonds_ang": ["Ge–Ge 3.50", "O–H 2.65", "O–H 1.07", "O–H 1.43"]}, {"between": ["the reactants' complex", "an adduct"], "is_a_saddle": true, "energy_kJ_per_mol": 195.0, "changing_bonds_ang": ["Ge–O 2.38"]}]}, "starts_in_the_search": 7697, "series": ["Ge–H, with H or GeH₃ on the centre, in which what changes is the number of GeH₃ groups on the centre", "MH–H with two M′H₃ groups, in which what changes is the elements M and M′", "GeH(GeH₃)₂–H with each etchant"], "structures_ang": {"the separate cluster": ["Ge 0.078 -1.775 1.013", "Ge -0.942 0.286 0.205", "Ge 0.616 1.564 -1.163", "H 1.325 -1.458 1.865", "H -0.905 -2.591 1.881", "H 0.518 -2.656 -0.175", "H -2.202 -0.053 -0.624", "H -1.400 1.145 1.406", "H -0.028 2.865 -1.689", "H 1.074 0.728 -2.376", "H 1.867 1.945 -0.344"], "the reactants' complex": ["Ge -1.451 0.598 -2.733", "Ge -0.033 -0.988 -1.547", "Ge -0.938 -1.552 0.644", "H 1.396 -0.414 -1.419", "O 1.662 -0.570 3.477", "O 2.270 0.819 1.157", "O -0.013 2.284 0.621", "H -1.007 0.756 -4.203", "H -2.919 0.123 -2.721", "H -1.397 1.991 -2.070", "H 0.077 -2.287 -2.380", "H -2.232 -2.378 0.474", "H 0.062 -2.392 1.467", "H -1.291 -0.291 1.460", "H 1.868 -0.092 2.638", "H 1.002 -1.230 3.218", "H 2.353 0.192 0.421", "H 1.475 1.358 0.927", "H -0.167 2.399 -0.331", "H -0.718 1.677 0.900"], "saddle 1": ["Ge -0.392 1.324 1.677", "Ge -1.454 -0.403 0.342", "Ge -0.796 -0.549 -1.991", "H -0.723 -1.734 0.940", "O 2.484 0.136 -0.527", "O -2.724 1.554 -0.539", "O 1.755 -1.744 0.900", "H 0.630 0.748 2.691", "H -1.412 2.169 2.467", "H 0.391 2.280 0.745", "H -2.900 -0.793 0.699", "H -2.009 -0.830 -2.904", "H -0.159 0.781 -2.452", "H 0.245 -1.670 -2.245", "H 2.056 -0.909 0.281", "H 1.929 0.925 -0.393", "H -2.101 2.159 -0.967", "H 2.373 -0.098 -1.465", "H 2.059 -1.578 1.812", "H 0.749 -1.769 0.930"], "the products' complex": ["Ge -2.056 -1.041 -1.140", "Ge -0.060 -1.001 0.257", "Ge -0.422 -0.274 2.559", "H 3.147 -0.175 1.505", "O 0.989 0.307 -0.555", "O -0.210 2.742 0.021", "O 0.772 0.416 -3.303", "H -3.067 -2.045 -0.553", "H -2.692 0.361 -1.161", "H -1.707 -1.460 -2.582", "H 0.776 -2.298 0.168", "H -1.204 1.055 2.562", "H 0.924 -0.060 3.278", "H -1.239 -1.333 3.326", "H 0.871 0.369 -2.323", "H 1.894 0.299 -0.201", "H -0.660 2.551 0.857", "H 3.693 -0.167 0.973", "H 0.246 1.898 -0.201", "H 0.006 -0.147 -3.489"]}, "run_times": ["search by a learned potential (OrbMol-v2) plus a model of solvation, 4 runs (9 to 20 atoms): 18 to 1,015 s each on 16 vCPUs (AMD EPYC, Intel Xeon).", "convergence of saddles, with the descents to their ends, by B3LYP-D4 in C-PCM water, in PySCF, 3 runs (20 atoms): 463 to 1,047 s each on 8 vCPUs (AMD EPYC).", "relaxation of the lowest candidates by B3LYP-D4 in C-PCM water, in PySCF, 3 runs (20 atoms): 57 to 374 s each on 8 vCPUs (AMD EPYC, Intel Xeon).", "vibrations by B3LYP-D4 in C-PCM water, in PySCF, 4 runs (12 to 20 atoms): 214 to 524 s each on 16 vCPUs (AMD EPYC, Intel Xeon).", "def2-TZVPD single points in PySCF, in four functionals in SMD water, and in ωB97M-V also in C-PCM and a vacuum, 10 runs (2 to 20 atoms): 5 to 429 s each on 4 vCPUs (AMD EPYC).", "relaxation of the lowest candidates by B3LYP-D4 in C-PCM water, in PySCF, 5 runs (2 to 12 atoms): 12 to 83 s each on 4 vCPUs (AMD EPYC).", "vibrations by B3LYP-D4 in C-PCM water, in PySCF, 4 runs (2 to 11 atoms): 4 to 227 s each on 4 vCPUs (AMD EPYC, Intel Xeon).", "search by a learned potential (OrbMol-v2) plus a model of solvation, 2 runs (2 to 3 atoms): 10 to 13 s each on 4 vCPUs (AMD EPYC)."]}